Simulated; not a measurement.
{"formula": "Ni6PtSb", "space_group": "P-6m2", "property": "electric field gradients and quadrupole couplings", "method": {"name": "r²SCAN", "program": "our DFT code", "known_error": "These runs use our DFT code's usual PAW data, as the ground state did."}, "notes": ["The gradients are for atoms at rest. Vzz is the tensor's principal value of largest size. A coupling is the size of eQVzz/h, for the isotope's tabulated quadrupole moment Q (Stone, IAEA, INDC(NDS)-0833, 2021). A site's number counts its element's sites in the structure's order.", "Spin–orbit coupling is left out, which can move the gradients at and beside Pt and Sb. In our tests it moved some heavy elements' by next to nothing, and Bi's in Bi₂Se₃ by over half.", "We haven't compared a gradient at Pt with measurement, so the known error doesn't cover it.", "The gradients are those of the magnetic state, whose order, uneven filling of the orbitals or slight distortion can give a site a gradient or an asymmetry that the structure's symmetry forbids. Where it makes a site's atoms differ, the largest is given. An NQR line leaves out the hyperfine field of that order, which would split it.", "The remaining notes are on the crystal's structure and ground state.", "r²SCAN can give a metal moments that are too large, or that the real one lacks, and can choose the wrong order."], "caution": "Some of these results are doubtful; see the notes after them.", "values": {"sites": {"Ni1": {"Vzz_1e21_V_per_m2": -1.88, "asymmetry": 0.83, "isotope": "61Ni", "quadrupole_coupling_size_MHz": 7.35, "highest_NQR_line_MHz": 4.08}, "Ni2": {"Vzz_1e21_V_per_m2": 1.51, "asymmetry": 0.49, "isotope": "61Ni", "quadrupole_coupling_size_MHz": 5.93, "highest_NQR_line_MHz": 3.08}, "Pt": {"Vzz_1e21_V_per_m2": -1.2, "asymmetry": 0.0, "Vzz_axis": "along c"}, "Sb": {"Vzz_1e21_V_per_m2": 2.66, "asymmetry": 0.0, "isotope": "121Sb", "quadrupole_coupling_size_MHz": 34.9, "highest_NQR_line_MHz": 10.5}}}, "structure": {"cell": {"a": 5.161, "c": 4.232}, "sites": [["Ni", "3j", 0.5075, 0.4925, 0], ["Ni", "3k", 0.8308, 0.1692, 0.5], ["Pt", "1a", 0, 0, 0], ["Sb", "1d", "1/3", "2/3", 0.5]], "relaxed_in": "r²SCAN", "starting_structure": "a calculated one from the Alexandria database"}, "ground_state": {"method": "r²SCAN", "program": "our DFT code", "energy_above_hull_meV_per_atom": 63, "magnetic_order": "ferromagnetic"}, "notes_on_the_results": {"notes": ["By Löwdin's projections in our DFT code, Pt's d orbitals hold 9.07 electrons, and dxy + dx²−y² − (dxz + dyz)/2 − dz² is −0.03, with z along the axis of Vzz. These counts move charge from anions to cations, so they compare only between sites with like neighbours, and to about 0.03 electron. A positive imbalance makes Vzz more positive, but uneven p orbitals, which aren't counted, often outweigh it.", "The gradient at Pt is what is left of large parts that cancel.", "The gradient at Ni1 and Ni2 is less sure than the known error says. In our repeats of gradients over 0.3 × 10²¹ V/m² that passed our other checks, our DFT code's and VASP's sizes differed by over a quarter at 17 of 48 sites of Ni, against 4% of the sites of most other elements.", "At Ni1, Ni2 and Sb, a coarser mesh of k-points may change the gradient by up to a quarter, or by 0.04 × 10²¹ V/m² where it is small.", "Where the asymmetry is near 1, Vzz's sign and axis say little."]}, "run_times": {"this_property": ["Our DFT code, r²SCAN single point with electric field gradients (8 atoms, 4,864 k-points, spin-polarised): 3.0 min on 16 vCPUs (Intel Xeon).", "Our DFT code, r²SCAN single point with electric field gradients on a coarser k-mesh as a check (8 atoms, 2,205 k-points, spin-polarised): 3.0 min on 4 vCPUs (Intel Xeon).", "Our DFT code, r²SCAN single point (8 atoms, 1,200 k-points, spin-polarised): 2.2 min on 4 vCPUs (AMD EPYC).", "Together these used 69 vCPU-minutes."]}}